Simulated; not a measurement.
{"formula": "MgSe", "space_group": "F-43m", "property": "orbital make-up of the electronic states", "method": {"name": "r²SCAN+rVV10, with Löwdin's projections of the states", "program": "our DFT code", "known_error": "In our tests on 61 crystals, our DFT code and VASP agreed within 0.05 eV on a centre and 1 point on a share nine times in ten, but another choice of orbitals often changes a share by 10 to 60% of itself, and typically moves a centre by 0.1 eV, or by 0.3 for an early metal's d and 0.7 for a metal's p."}, "notes": ["Our DFT code projects the states on free atoms' orbitals, made orthogonal by Löwdin's method, and our own script averages over energy, so counts and shares are approximate.", "A shell's centre is the mean energy of the middle 80% of its filled states, over all its element's atoms, and its marks are the means around their 10% and 90% points. Its count includes its share of the bonds, so a formally empty shell has one too.", "Energies are from the valence-band top, and states are counted down to −17 eV. A shell may have gaps between its marks, so its centre is a mean and needn't be a level. Weight in a distant band can pull a mark far out, and the centre too.", "The shares of the highest filled and the lowest empty state are means over any states that are degenerate with them. Those within 0.3 eV can differ, since a flatter band nearby can outweigh that state.", "These states are calculated without spin–orbit coupling, which would split Se 4p.", "The remaining notes are on the crystal's structure and ground state.", "The gap in r²SCAN+rVV10 is typically 20 to 30% too narrow, by our tests."], "caution": "Some of these results are doubtful; see the notes after them.", "values": {"filled_shells": {"Se 4p": {"electrons_per_atom": 5.4, "centre_eV": -1.33, "lower_mark_eV": -2.7, "upper_mark_eV": -0.4}}, "shares_within_0.3_eV_of_the_valence_band_top_percent": {"Se 4p": 98, "the rest": 2}, "shares_within_0.3_eV_of_the_conduction_band_bottom_percent": {"Se 4p": 4, "the rest": 96}, "shares_of_the_highest_filled_state_percent": {"Se 4p": 98, "the rest": 2}, "shares_of_the_lowest_empty_state_percent": {"the rest": 100}}, "structure": {"cell": {"a": 5.929}, "sites": [["Mg", "4a", 0, 0, 0], ["Se", "4c", 0.25, 0.25, 0.25]], "relaxed_in": "r²SCAN+rVV10", "starting_structure": "a calculated one from the Open Quantum Materials Database"}, "ground_state": {"method": "r²SCAN+rVV10", "program": "our DFT code", "energy_above_hull_meV_per_atom": 24, "magnetic_order": "none"}, "notes_on_the_results": {"notes": ["The rest of the states lies in shells that aren't named, such as most elements' outer s, or in no orbital, as between the atoms. At the conduction-band bottom it is so large that the named shells are a poor description. Most metals' empty p shells aren't projected on, so their neighbours' counts and shares take in part of that weight.", "The remaining notes are on the crystal's structure and ground state.", "The crystal lies 24 meV per atom above another structure of this formula, a measured one (COD 9008673) in space group Fm-3m."]}, "run_times": {"this_property": ["Our DFT code, r²SCAN+rVV10 single point with density of states (2 atoms, 8×8×8 k-mesh, 16×16×16 k-mesh for the density of states): 7 s on 4 vCPUs (AMD EPYC)."]}}